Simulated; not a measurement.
{"formula": "InO", "space_group": "I4/mmm", "property": "self-trapping of a carrier as a small polaron", "of": {"carrier": "hole"}, "method": {"name": "r²SCAN supercell at one k-point, searched from several distortions in PBEsol, with the carrier's self-interaction avoided by taking its energy from an orbital of the distorted, neutral cell and its forces from a run with a twentieth of it, and corrected for the cell's size", "program": "VASP 6.6.1, with our DFT code for the permittivities, and pydefect 0.10.1 for the correction", "known_error": "In 34 cases in oxides and halides, of which only three were free holes, it agreed with measurement on whether a carrier traps itself."}, "notes": ["A starting distortion around a single atom was calculated for In and O.", "The remaining notes are on the crystal's structure and ground state.", "The gap of an oxide of Zn, Cd, In or tetravalent Sn in r²SCAN is often half the real one."], "structure": {"cell": {"a": 3.914, "c": 9.507}, "sites": [["In", "4e", 0, 0, 0.1458], ["O", "4d", 0, 0.5, 0.25]], "relaxed_in": "r²SCAN", "starting_structure": "a calculated one from the Alexandria database"}, "values": {"trapping_energy_eV": 0.0}, "ground_state": {"method": "r²SCAN", "program": "our DFT code", "energy_above_hull_meV_per_atom": 0, "magnetic_order": "none"}, "notes_on_the_results": {"notes": ["The supercell has 48 atoms, and its images lie 9.6 Å apart. In that cell, at one mean-value k-point, away from Γ, VASP relaxed five starting distortions with PBEsol, in which none bound the hole, and then the likeliest that hadn't stayed localised with r²SCAN. In r²SCAN, at that k-point, the undistorted cell's highest filled orbital is 55% on O and 45% on In, counting only what lies within spheres about the atoms.", "No self-trapped hole was found. Held on and around one In (one with 1 In and 4 O neighbours), it costs 0.25 eV more than a free hole at the valence-band top, and is on the verge of spreading out. So the trapping energy is given as 0. A large polaron, wider than the cell, isn't ruled out."]}, "run_times": {"this_property": ["Our DFT code, r²SCAN single point (4 atoms, 128 k-points): 2 s on 4 vCPUs (AMD EPYC 9R45).", "Our DFT code, r²SCAN DFPT Γ-point phonons, permittivity and Born charges with their ground state (4 atoms, 288 k-points, further k-points of its own for the field's response): 31 s on 4 vCPUs (Intel Xeon 6975P-C).", "pydefect, finite-size charge corrections, 4 runs: 2 to 6 s each on 4 vCPUs, summing to 16 s."]}}